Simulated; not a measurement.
{"formula": "Nd(HCO2)3", "space_group": "R3m", "property": "infrared spectrum", "method": {"name": "r²SCAN, from the harmonic vibrations at Γ and the Born charges", "program": "our DFT code", "known_error": "In our tests of r²SCAN on 200 measured infrared and Raman lines of 41 crystals, half of the frequencies were within 1.6% and nine in ten within 7%, soft ones worst, but no intensity was compared with a measurement; none of those tests used our PAW files with 4f in the core."}, "notes": ["By symmetry, the optical modes are 8A1 + 12E, seen in both Raman and infrared spectra; and 4A2, seen in neither.", "Only a few kinds of bond are examined in naming a mode's motion, so it may also stretch others.", "The lines are at their harmonic, transverse frequencies. Stability away from Γ wasn't calculated. Intensities are areas, averaged over directions and for a mole of the formula as it's written. A relative one has the largest as 100, and is null where symmetry forbids the line. Brackets give the direction of the field that is absorbed. Only the main shares of the kinetic energy are given.", "Harmonic stretches of bonds to H lie several per cent above the real ones.", "The remaining notes are on the crystal's structure and ground state.", "Nd is calculated as trivalent, with its 4f electrons held in the core, so their moment and levels are left out. Its PAW file is pslibrary's, regenerated with an added f projector that was set by agreement with VASP.", "The gap in r²SCAN is usually too narrow, but the 4f levels that are left out, above all Pr's and Tb's, can really lie inside a wide gap, and make the real one narrower still."], "values": {"infrared_active_lines": 20, "strongest_line_cm-1": 1598, "its_intensity_km_per_mol": 4089, "total_intensity_km_per_mol": 7258, "highest_polar_longitudinal_frequency_cm-1": 3041, "lines": [{"frequency_cm-1": 127, "symmetry": "A2", "relative_intensity": null, "raman_active": false, "kinetic_energy": "O 90%", "motion": "turns HCO₂ groups"}, {"frequency_cm-1": 130, "symmetry": "E (⊥ c)", "relative_intensity": 1, "raman_active": true, "kinetic_energy": "O 62%, C 21%", "motion": "shifts HCO₂ groups"}, {"frequency_cm-1": 164, "symmetry": "E (⊥ c)", "relative_intensity": 0, "raman_active": true, "kinetic_energy": "O 39%, C 35%, H 22%", "motion": "turns HCO₂ groups"}, {"frequency_cm-1": 169, "symmetry": "A1 (∥ c)", "relative_intensity": 4, "raman_active": true, "kinetic_energy": "Nd 45%, O 38%, C 15%"}, {"frequency_cm-1": 190, "symmetry": "E (⊥ c)", "relative_intensity": 0, "raman_active": true, "kinetic_energy": "O 69%, C 23%", "motion": "shifts HCO₂ groups"}, {"frequency_cm-1": 211, "symmetry": "A2", "relative_intensity": null, "raman_active": false, "kinetic_energy": "O 72%, C 25%", "motion": "shifts HCO₂ groups"}, {"frequency_cm-1": 232, "symmetry": "E (⊥ c)", "relative_intensity": 22, "raman_active": true, "kinetic_energy": "O 51%, Nd 26%", "motion": "stretches Nd–O"}, {"frequency_cm-1": 258, "symmetry": "E (⊥ c)", "relative_intensity": 0, "raman_active": true, "kinetic_energy": "O 86%", "motion": "turns HCO₂ groups"}, {"frequency_cm-1": 260, "symmetry": "A1 (∥ c)", "relative_intensity": 0, "raman_active": true, "kinetic_energy": "O 85%", "motion": "shifts HCO₂ groups"}, {"frequency_cm-1": 277, "symmetry": "A2", "relative_intensity": null, "raman_active": false, "kinetic_energy": "H 36%, O 33%, C 32%", "motion": "turns HCO₂ groups"}, {"frequency_cm-1": 288, "symmetry": "A1 (∥ c)", "relative_intensity": 0, "raman_active": true, "kinetic_energy": "O 75%, C 17%", "motion": "turns HCO₂ groups"}, {"frequency_cm-1": 290, "symmetry": "E (⊥ c)", "relative_intensity": 0, "raman_active": true, "kinetic_energy": "O 87%", "motion": "turns HCO₂ groups"}, {"frequency_cm-1": 783, "symmetry": "E (⊥ c)", "relative_intensity": 0, "raman_active": true, "kinetic_energy": "O 75%, C 23%", "motion": "bends HCO₂ groups"}, {"frequency_cm-1": 784, "symmetry": "A1 (∥ c)", "relative_intensity": 5, "raman_active": true, "kinetic_energy": "O 73%, C 25%", "motion": "bends HCO₂ groups"}, {"frequency_cm-1": 1093, "symmetry": "A2", "relative_intensity": null, "raman_active": false, "kinetic_energy": "H 60%, C 35%", "motion": "bends HCO₂ groups"}, {"frequency_cm-1": 1104, "symmetry": "E (⊥ c)", "relative_intensity": 0, "raman_active": true, "kinetic_energy": "H 60%, C 35%", "motion": "bends HCO₂ groups"}, {"frequency_cm-1": 1380, "symmetry": "E (⊥ c)", "relative_intensity": 4, "raman_active": true, "kinetic_energy": "O 55%, C 41%", "motion": "stretches C–O symmetrically"}, {"frequency_cm-1": 1385, "symmetry": "A1 (∥ c)", "relative_intensity": 8, "raman_active": true, "kinetic_energy": "O 57%, C 38%", "motion": "stretches C–O symmetrically"}, {"frequency_cm-1": 1430, "symmetry": "A1 (∥ c)", "relative_intensity": 5, "raman_active": true, "kinetic_energy": "H 69%, O 21%", "motion": "bends HCO₂ groups"}, {"frequency_cm-1": 1450, "symmetry": "E (⊥ c)", "relative_intensity": 18, "raman_active": true, "kinetic_energy": "H 81%, O 15%", "motion": "bends HCO₂ groups"}, {"frequency_cm-1": 1598, "symmetry": "E (⊥ c)", "relative_intensity": 100, "raman_active": true, "kinetic_energy": "C 67%, O 21%", "motion": "stretches C–O antisymmetrically"}, {"frequency_cm-1": 1599, "symmetry": "A1 (∥ c)", "relative_intensity": 8, "raman_active": true, "kinetic_energy": "C 60%, H 24%, O 16%", "motion": "stretches C–O antisymmetrically"}, {"frequency_cm-1": 3039, "symmetry": "A1 (∥ c)", "relative_intensity": 0, "raman_active": true, "kinetic_energy": "H 92%", "motion": "stretches C–H"}, {"frequency_cm-1": 3041, "symmetry": "E (⊥ c)", "relative_intensity": 0, "raman_active": true, "kinetic_energy": "H 92%", "motion": "stretches C–H"}]}, "structure": {"cell": {"a": 10.588, "c": 4.082}, "sites": [["Nd", "3a", 0, 0, 0], ["H", "9b", 0.1613, 0.8387, 0.4634], ["C", "9b", 0.1802, 0.8198, 0.2082], ["O", "9b", 0.1339, 0.8661, 0.983], ["O", "9b", 0.2485, 0.7515, 0.1628]], "relaxed_in": "r²SCAN", "starting_structure": "a measured one from the Crystallography Open Database"}, "ground_state": {"method": "r²SCAN", "program": "our DFT code", "energy_above_hull_meV_per_atom": 122, "magnetic_order_without_4f_moments": "none"}, "notes_on_the_results": {"notes": ["The Born charges, as means over directions and each element's atoms, are 4.16 for Nd, 0.11 for H, 1.57 for C and −1.54 for O. A line's dipole needn't follow from the mean Born charges, since their principal values run from 0.34 to 3.44 for C and from −2.87 to −0.60 for O."]}, "run_times": {"this_property": ["Our DFT code, r²SCAN DFPT Γ-point phonons, permittivity and Born charges with their ground state (13 atoms, 112 k-points): 5.6 min on 4 vCPUs (Intel Xeon 6975P-C)."]}}